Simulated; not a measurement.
{"formula": "C15H15N3S", "space_group": "P-1", "property": "Bader charges", "method": {"name": "r²SCAN+rVV10, with Bader's analysis of the density", "program": "our DFT code", "known_error": "In our tests on over 100 crystals, our DFT code's and VASP's mean charges of an element differed by 0.01 e in the median, and by about 0.3 e at most, in perchlorates, where our DFT code's match a calculation with all the electrons."}, "notes": ["Sites are numbered by element in the order of the structure's list, and are given only where an element's atoms differ by 0.05 e or more.", "A Bader charge is not an oxidation state: in a salt it's usually smaller, and in an alloy it also counts how the atoms share the space.", "Our own script averages the atoms' charges, and gives any maximum of the density on a bond between two like atoms of a non-metal or metalloid to those atoms.", "The remaining notes are on the crystal's structure and ground state.", "In a crystal of molecules, the gap in r²SCAN+rVV10 was typically 35 to 45% narrower than by G₀W₀ in our tests."], "values": {"mean_charges_e": {"C": 0.09, "H": 0.11, "N": -0.99, "S": -0.05}, "charges_of_unlike_sites_e": {"C1": -0.05, "C2": -0.04, "C3": -0.04, "C4": -0.05, "C5": -0.05, "C6": -0.04, "C7": -0.01, "C8": -0.01, "C9": 0.76, "C10": -0.04, "C11": -0.03, "C12": 0.38, "C13": -0.04, "C14": 0.68, "C15": -0.05, "H1": 0.07, "H2": 0.07, "H3": 0.04, "H4": 0.07, "H5": 0.04, "H6": 0.07, "H7": 0.47, "H8": 0.08, "H9": 0.05, "H10": 0.04, "H11": 0.04, "H12": 0.06, "H13": 0.05, "H14": 0.47, "H15": 0.04, "N1": -0.86, "N2": -1.32, "N3": -0.8}, "mean_basin_volumes_Å3": {"C": 10.6, "H": 5.9, "N": 12.7, "S": 30.0}}, "structure": {"cell": {"a": 5.762, "b": 10.217, "c": 11.341, "alpha": 106.24, "beta": 90.82, "gamma": 87.6}, "sites": [["C", "2i", 0.0266, 0.4596, 0.3344], ["C", "2i", 0.0757, 0.6967, 0.2642], ["C", "2i", 0.1045, 0.3884, 0.7829], ["C", "2i", 0.1306, 0.5074, 0.7478], ["C", "2i", 0.2078, 0.5447, 0.3814], ["C", "2i", 0.2151, 0.806, 0.9962], ["C", "2i", 0.2199, 0.8875, 0.9169], ["C", "2i", 0.2356, 0.6645, 0.3473], ["C", "2i", 0.2773, 0.9908, 0.687], ["C", "2i", 0.4067, 0.7224, 0.0072], ["C", "2i", 0.3888, 0.1968, 0.1415], ["C", "2i", 0.4186, 0.8865, 0.848], ["C", "2i", 0.3959, 0.279, 0.0624], ["C", "2i", 0.4301, 0.7528, 0.3957], ["C", "2i", 0.4327, 0.2651, 0.4967], ["H", "2i", 0.0071, 0.3672, 0.3619], ["H", "2i", 0.0934, 0.7912, 0.2402], ["H", "2i", 0.0594, 0.8075, 0.0492], ["H", "2i", 0.0717, 0.9524, 0.908], ["H", "2i", 0.2289, 0.3604, 0.8451], ["H", "2i", 0.2732, 0.5731, 0.7834], ["H", "2i", 0.2209, 0.094, 0.5598], ["H", "2i", 0.2349, 0.1973, 0.1957], ["H", "2i", 0.2467, 0.3456, 0.0575], ["H", "2i", 0.3286, 0.5171, 0.4452], ["H", "2i", 0.3772, 0.167, 0.4392], ["H", "2i", 0.2759, 0.3296, 0.5269], ["H", "2i", 0.3998, 0.6589, 0.0692], ["H", "2i", 0.416, 0.9777, 0.2274], ["H", "2i", 0.4649, 0.6903, 0.561], ["N", "2i", 0.3361, 0.0812, 0.6253], ["N", "2i", 0.4334, 0.9734, 0.7713], ["N", "2i", 0.4774, 0.8409, 0.3379], ["S", "2i", 0.0294, 0.9078, 0.6493]], "relaxed_in": "r²SCAN+rVV10", "starting_structure": "a measured one from the Crystallography Open Database"}, "ground_state": {"method": "r²SCAN+rVV10", "program": "our DFT code", "energy_above_hull_meV_per_atom": 196, "magnetic_order": "none"}, "notes_on_the_results": {"notes": ["The remaining notes are on the crystal's structure and ground state.", "Its volume ends 9% smaller than in the measured structure from which it began. The calculation leaves out thermal and zero-point expansion."]}, "run_times": {"this_property": ["Our DFT code, r²SCAN+rVV10 single point with Bader charges (68 atoms, 72 k-points): 31 s on 16 vCPUs (AMD EPYC)."]}}